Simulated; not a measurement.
{"formula": "SrPt2Zn2", "space_group": "I4/mmm", "property": "relaxed structure and formation energy", "method": {"name": "r²SCAN", "program": "our DFT code", "known_error": "On alloys and other crystals with few anions or none in our tests, it missed measured formation enthalpies by 0.05 eV per atom and volumes by 1.5% on average. Its competing phases and elements may have used any of our builds. Put on one zero, their energies agreed within 0.13 meV per atom in nine of ten, but about one magnetic run in fifty ended in another state."}, "notes": ["A learned potential took the relaxation's first steps, and DFT finished it. No distortion of lower symmetry was looked for, except any that an order of spins or orbitals brings, so the crystal may be unstable against one.", "The values with spin–orbit coupling rest on a further run, with no atom moved. All the others leave it out. In our tests on six compounds, our DFT code and VASP differed by 0.01 eV per atom on average in the coupling's effect on the formation energy.", "The hull is built from a list of measured and predicted phases of these elements, in the same method. Most of those were relaxed by a learned potential and then loosely by DFT, which in a few left the potential's cell as it was.", "In our tests the cohesive energies of 22 transition metals missed by 0.4 eV per atom on average, and a compound carries its elements' errors in proportion.", "The states at the Fermi level are averaged over about 0.1 eV.", "A label such as Pt1 counts that element's sites, in the structure's order.", "The formation energy is relative to fcc Sr (ferromagnetic in r²SCAN, unlike the real metal; the moments lower that metal by about 8 meV per Sr atom), fcc Pt and hcp Zn."], "structure": {"cell": {"a": 4.247, "c": 21.556}, "sites": [["Sr", "4e", 0, 0, 0.1308], ["Pt", "4d", 0, 0.5, 0.25], ["Pt", "4e", 0, 0, 0.4334], ["Zn", "4c", 0, 0.5, 0], ["Zn", "4e", 0, 0, 0.3161]], "relaxed_in": "r²SCAN", "before_relaxation": {"source": "a calculated one from the Alexandria database", "space_group": "I4/mmm", "cell": {"a": 4.28, "c": 21.838}, "sites": [["Sr", "4e", 0, 0, 0.1306], ["Pt", "4d", 0, 0.5, 0.25], ["Pt", "4e", 0, 0, 0.433], ["Zn", "4c", 0, 0.5, 0], ["Zn", "4e", 0, 0, 0.3166]]}}, "values": {"formation_energy_eV_per_atom": -0.752, "energy_above_hull_meV_per_atom": 11, "cohesive_energy_eV_per_atom": 3.97, "band_gap_eV": 0.0, "states_at_fermi_level_per_eV_per_atom": 0.29, "unenhanced_sommerfeld_coefficient_mJ_per_K2_per_mol_of_atoms": 0.67, "density_g_per_cm3": 10.4, "volume_Å3_per_atom": 19.44, "magnetic_order": "none", "formation_energy_with_spin_orbit_eV_per_atom": -0.723, "band_gap_with_spin_orbit_eV": 0.0, "states_at_fermi_level_with_spin_orbit_per_eV_per_atom": 0.26, "dimensions_of_bonding": 3, "is_polar": false, "nearest_neighbours_Å": {"Pt–Zn": 2.53, "Sr–Zn": 3.21}, "neighbours": {"Sr": "8 Zn (4 at 3.21 and 4 at 3.53 Å) and 8 Pt (4 at 3.31 and 4 at 3.33 Å)", "Pt1": "4 Zn at 2.56 Å, 4 Pt at 3.00 Å and 4 Sr at 3.33 Å [distorted cuboctahedron]", "Pt2": "5 Zn (1 at 2.53 and 4 at 2.56 Å), 1 Pt at 2.87 Å and 4 Sr at 3.31 Å", "Zn1": "4 Pt at 2.56 Å, 4 Zn at 3.00 Å and 4 Sr at 3.53 Å", "Zn2": "5 Pt (1 at 2.53 and 4 at 2.56 Å) and 4 Sr at 3.21 Å"}, "lowest_mixture_of_other_formulas": [{"formula": "SrPt3Zn2", "space_group": "P6/mmm", "share_of_atoms": 0.4, "formation_energy_eV_per_atom": -0.828, "structure_is_from": "Alexandria"}, {"formula": "SrPt2Zn3", "space_group": "P6/mmm", "share_of_atoms": 0.4, "formation_energy_eV_per_atom": -0.689, "structure_is_by_analogy": true}, {"formula": "SrPtZn", "space_group": "P6_3/mmc", "share_of_atoms": 0.2, "formation_energy_eV_per_atom": -0.778, "structure_is_from": "Alexandria"}], "energy_above_that_mixture_meV_per_atom": 11}, "notes_on_the_results": {"notes": ["Another structure of this formula, one from OQMD in space group I4/mmm too, lies 4 meV per atom above the crystal, which counts as a tie, and its volume is about 2% larger.", "No lower state came from starting with parallel spins.", "Its electrons could fill whole bands, but these overlap the next by at least 1.69 eV."]}, "run_times": {"relaxation_and_ground_state": ["The learned potential PET-MAD, first guess at the structure, which DFT may not use (10 atoms): 15 s on 4 vCPUs (AMD EPYC).", "Our DFT code, r²SCAN single point, 5 runs (10 atoms): from 15 s (243 k-points, light settings) to 32 s (512 k-points) on 4 vCPUs (Intel Xeon), summing to 1.9 min.", "Our DFT code, r²SCAN relaxation (10 atoms, 243 k-points, 6 steps): 4 s on 16 vCPUs (AMD EPYC).", "Our DFT code, r²SCAN single point with band energies (10 atoms, 243 k-points, bands at 106 k-points): 7 s on 16 vCPUs (AMD EPYC).", "Our DFT code, r²SCAN single point with density of states (10 atoms, 147 k-points, 1,176-point k-mesh for the density of states): 11 s on 16 vCPUs (AMD EPYC).", "Our DFT code, r²SCAN+SOC single point with density of states (10 atoms, 147 k-points, 1,176-point k-mesh for the density of states): 29 s on 16 vCPUs (Intel Xeon).", "Together these used 22 vCPU-minutes."]}}